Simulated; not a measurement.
{"subject": "A step of wet etching: the In–As bond of In(OH)₂(H₂O)–AsH₂, attacked in water by HF, with 2 further water molecules", "context": "The cluster is a free molecule that stands for one site of InAs, with no lattice to hold it. A metal starts with at most four neighbours here, fewer than it has in many solids, and so may react far more easily than its film. Its levels include its uptake of water, which is taken to be fast, so they aren't like for like with a nonmetal's. It can take up only the case's own few waters, which it shares with any second metal, so it may still have too few. The etchant is met in dilute HF. Clusters and etchants are crossed systematically, so this needn't be a workable etch, and one step's rate isn't a film's etch rate.", "cluster_smiles": "[OH][In:1]([OH])(<-[OH2])[AsH2:2]", "etchant_smiles": "[FH:3]", "numbered_atoms": "1 is the centre, 2 leaves it, and 3 or an atom like it attacks. Protons on N, O, S and halogens are free to move, so the names are of the starting forms.", "total_charge": 0, "method": {"search": "A learned potential (OrbMol-v2), with a correction for the solvent that we fitted to DFT, searched at random for the complexes, intermediates and saddles, with protons passing directly or by way of the other molecules. It kept only paths on which the named etchant breaks the named bond, though a water may bind the centre too, and which leave the cluster's other bonds whole. So an attack by another of the molecules, on another bond or on a capping group may be faster. Most of that search ran on a quicker network that we taught to copy the potential, which then refined the lowest. A second search tried more of the waters on each metal, and other ways of sharing them and their protons, at the minima and saddles of the likelier paths, and a third did so again at those that then seemed to decide the barrier. DFT converged those that seemed clearly lower, and ωB97M-V chose among them. B3LYP-D4 binds each of a metal's ligands about 10 kJ/mol more weakly than ωB97M-V. That, and its liking for H₃O⁺, were then allowed for in choosing those forms, the paths and the side wells. All structures are closed shells, so no path by way of radicals, or of the solid's own electrons and holes, was searched.", "structures_and_vibrations": "B3LYP-D4 in PySCF, in a C-PCM continuum of water with SMD's radii (but at least 2 Å for metals), then converged the lowest candidates, followed each saddle downhill to both its ends by relaxations in short steps, and gave the vibrations, by differences of its forces. Its basis is def2-SVP on H to F, and def2-TZVP on heavier atoms without the main groups' f functions, with diffuse functions on N, chalcogens and halogens. Every structure, vibration and energy here is from DFT or beyond. ", "energies": "Final energies are single points by PySCF, in the def2-TZVPD basis with density fitting, in SMD's continuum of water at 25 °C, with SMD18's radii for Br and I and at least 2 Å for each metal. Elements past Kr have def2's scalar-relativistic core potentials, and there is no other relativity, no spin–orbit coupling and no counterpoise correction. The second continuum is C-PCM, with 1.2 times the van der Waals radii (1.32 Å for H, and at least 2.4 Å for metals) and no surface tensions. The values in a vacuum are on the same structures. There most ions with two or more negative charges don't bind their last electrons, which only the basis holds in. CCSD(T) is a composite estimate of its basis limit in a vacuum, with ωB97M-V's solvation energy added: Hartree–Fock in quadruple zeta, MP2's correlation extrapolated from triple and quadruple zeta (both by PySCF), and Psi4's DLPNO-CCSD(T) less its local MP2 in triple zeta, with its normal cut-offs, but for a tight one on pairs and looser ones on triples. The bases are jun-cc-pV(n+d)Z for H, B to F and Al to Cl, cc-pwCVnZ for the d block, and aug-cc-pwCVnZ less its highest diffuse shell for the heavier p block, with core potentials from Cu on. The d block's outer cores and the heavier p block's d shells are correlated, and other cores are frozen. On 14 small reactions of ours, the local approximation was 0.014 eV (0.6% of their mean size) from canonical CCSD(T) on average, and at most 0.04 eV (3%), and bound every complex a little too weakly.", "charges_and_bond_orders": "Charges, Wiberg's bond orders (both in intrinsic atomic orbitals) and frontier levels are ωB97M-V's in SMD. Atoms are numbered by their lines in that point's own structure, and angles are in degrees.", "free_energies": "A free energy adds to each method's energy the zero-point and thermal terms of a rigid rotor and harmonic oscillator, with Grimme's free-rotor entropy for soft modes, at 1 mol/L. Each state is the lowest arrangement that was found for it, with no symmetry number or entropy of conformers, so values are for one bond. Changes of conformer and of hydrogen bonds, the moves of protons away from an intermediate's centre or within the reactants' and products' complexes, and a metal's uptake of water are all taken to be fast.", "barriers_and_rates": "The barrier is the largest rise in free energy along the path, from the separate reactants, their complex, or any intermediate that is reached before that rise's top. B3LYP-D4, with estimated thermal terms, judges which minima off the path are so reached. But where such a minimum seemed deep enough to raise the barrier, and its way in lay within about 30 kJ/mol of that top, ωB97M-V at 25 °C settles it for all methods. Every method's barrier is along the path that is lowest by ωB97M-V, which needn't be its own lowest. Rates are Eyring's, with no tunnelling or recrossing. The continuum is that of pure water at 25 °C at every temperature, which is a rough stand-in for a hot or concentrated bath, and its own entropy is counted in the energy. Bringing molecules together costs a gas's entropy here, so a barrier from the separate reactants probably grows too fast with temperature, by roughly 15 kJ/mol in 100 K, and these rates give no reliable activation energy."}, "known_errors": "These calculations missed their check against measurements, in every method. On 31 measured rates of molecules in water, ωB97M-V's barriers are 13 kJ/mol (17%) off on average, which is over a hundredfold in rate. It orders 49 of 53 clearly different pairs of molecules' rates rightly, but its differences are about as far off as the measured ones are large. Against 19 etch rates of Si, Ge and their compounds, each taken as one site's barrier, it's 27 kJ/mol (30%) off, and orders only 16 of 21 clear pairs rightly, so it doesn't predict selectivities. Its 22 activation energies are 30 kJ/mol (51%) too low on average. No molecule tested an oxidation, fluoride's attack on Si, or any bond of Si or Ge but Si–O, and nothing tested HfO₂, ZrO₂, a low-k film or any III–V compound but AlN. For metals, ωB97M-V's barriers are 15 kJ/mol (29%) too low on average for eight exchanges on dissolved Al and Ga. Against nine etch rates of metals' oxides they are 44 (54%) too low, and order only 8 of 14 clear pairs rightly. In our own tests, three new searches in place of the one, with an earlier and less thorough way of following them up, moved 102 barriers by 4 kJ/mol (6%) on average, 13 of them by over 10, and by at most 26. Converging and vibrating the structures again in a triple-zeta basis on every atom moved 21 smaller cases' barriers by 1.2 kJ/mol (1.4%) on average, and by at most 4. The forces leave out the grid's response. Adding it, on a finer grid, moved 34 structures' free energies by 0.3 kJ/mol on average (0.4% of a typical barrier), and by at most 3.", "separate_reactants": {"about": "The zero of every level is the cluster alone at 1 mol/L, and the etchant together with its waters at 1 mol/L, each in the continuum. Its metal has taken up no more water there, so the other levels include any that it then binds.", "cluster": {"centre": "In2", "centre's_charge": 1.33, "centre's_neighbours": [{"atoms": "In2–As5", "group": "AsH₂, which leaves", "length_ang": 2.59, "bond_order": 0.94, "charge": -0.16}, {"atoms": "In2–O1", "group": "OH", "length_ang": 2.078, "bond_order": 0.55, "charge": -1.02, "hydrogen_bonds_accepted": 0, "angle_from_the_leaving_atom": 128}, {"atoms": "In2–O3", "group": "OH₂", "length_ang": 2.346, "bond_order": 0.23, "charge": -0.73, "hydrogen_bonds_accepted": 0, "angle_from_the_leaving_atom": 106}, {"atoms": "In2–O4", "group": "OH", "length_ang": 2.08, "bond_order": 0.55, "charge": -1.02, "hydrogen_bonds_accepted": 0, "angle_from_the_leaving_atom": 128}], "highest_filled_eV": -8.872, "lowest_empty_eV": 0.272}, "etchant_with_its_waters": {"molecules": "HF + 2 H₂O", "highest_filled_eV": -11.916}}, "mechanism": "binding first: the metal takes a new group, beside its waters or in place of one, and the bond breaks afterwards", "lowest_path_found": [{"point": "the reactants' complex", "molecules": "AsInH₉O₄⁺ + F⁻ + H₂O", "free_energy_at_25_C_kJ_per_mol": {"ωB97M-V": -17.5, "PBE0-D3(BJ)": -15.4, "r²SCAN-D4": -25.6, "LC-ωPBE-D3(BJ)": -13.7, "ωB97M-V in C-PCM": -16.1}, "energy_without_thermal_terms_by_ωB97M-V_kJ_per_mol": -86.5, "centre": "In2", "centre's_charge": 1.32, "centre's_neighbours": [{"atoms": "In2–As5", "group": "AsH₂, which leaves", "length_ang": 2.582, "bond_order": 0.97, "charge": -0.13}, {"atoms": "In2–O1", "group": "OH₂", "length_ang": 2.256, "bond_order": 0.3, "charge": -0.76, "hydrogen_bonds_accepted": 0, "angle_from_the_leaving_atom": 119}, {"atoms": "In2–O3", "group": "OH", "length_ang": 2.072, "bond_order": 0.55, "charge": -0.95, "hydrogen_bonds_accepted": 1, "angle_from_the_leaving_atom": 142}, {"atoms": "In2–O4", "group": "OH₂", "length_ang": 2.364, "bond_order": 0.25, "charge": -0.76, "hydrogen_bonds_accepted": 0, "angle_from_the_leaving_atom": 101}, {"atoms": "In2–O7", "group": "OH₂", "length_ang": 2.428, "bond_order": 0.21, "charge": -0.73, "hydrogen_bonds_accepted": 0, "angle_from_the_leaving_atom": 96}]}, {"point": "saddle 1", "what": "Between the two ends of its descents, In2–F6 forms.", "unstable_mode_per_cm": "104i", "that_mode_mostly_changes": ["In2–F6"], "free_energy_at_25_C_kJ_per_mol": {"ωB97M-V": 4.2, "PBE0-D3(BJ)": 3.0, "r²SCAN-D4": -6.9, "LC-ωPBE-D3(BJ)": 9.1, "ωB97M-V in C-PCM": -1.8}, "energy_without_thermal_terms_by_ωB97M-V_kJ_per_mol": -66.1, "centre": "In2", "centre's_charge": 1.32, "centre's_neighbours": [{"atoms": "In2–As5", "group": "AsH₂, which leaves", "length_ang": 2.58, "bond_order": 0.99, "charge": -0.11}, {"atoms": "In2–O1", "group": "OH₂", "length_ang": 2.229, "bond_order": 0.33, "charge": -0.76, "hydrogen_bonds_accepted": 0, "angle_from_the_leaving_atom": 119}, {"atoms": "In2–O3", "group": "OH", "length_ang": 2.109, "bond_order": 0.49, "charge": -0.96, "hydrogen_bonds_accepted": 1, "angle_from_the_leaving_atom": 127}, {"atoms": "In2–O4", "group": "OH₂", "length_ang": 2.266, "bond_order": 0.28, "charge": -0.75, "hydrogen_bonds_accepted": 0, "angle_from_the_leaving_atom": 125}, {"atoms": "In2–F6", "group": "F", "length_ang": 2.631, "bond_order": 0.14, "charge": -0.71, "hydrogen_bonds_accepted": 2, "angle_from_the_leaving_atom": 87}]}, {"point": "intermediate 1", "what": "an intermediate with the bond whole, and a new group other than water on the metal", "molecules": "AsInH₅O₂F + 3 H₂O", "free_energy_at_25_C_kJ_per_mol": {"ωB97M-V": -33.0, "PBE0-D3(BJ)": -37.9, "r²SCAN-D4": -41.7, "LC-ωPBE-D3(BJ)": -30.2, "ωB97M-V in C-PCM": -38.8}, "energy_without_thermal_terms_by_ωB97M-V_kJ_per_mol": -98.3, "centre": "In2", "centre's_charge": 1.34, "centre's_neighbours": [{"atoms": "In2–As5", "group": "AsH₂, which leaves", "length_ang": 2.583, "bond_order": 0.99, "charge": -0.11}, {"atoms": "In2–O1", "group": "OH", "length_ang": 2.078, "bond_order": 0.53, "charge": -0.94, "hydrogen_bonds_accepted": 1, "angle_from_the_leaving_atom": 133}, {"atoms": "In2–O3", "group": "OH₂", "length_ang": 2.241, "bond_order": 0.3, "charge": -0.75, "hydrogen_bonds_accepted": 0, "angle_from_the_leaving_atom": 114}, {"atoms": "In2–F6", "group": "F", "length_ang": 2.094, "bond_order": 0.39, "charge": -0.68, "hydrogen_bonds_accepted": 1, "angle_from_the_leaving_atom": 116}], "imaginary_modes_counted_as_real_per_cm": ["63i"]}, {"point": "saddle 2", "what": "Between the two ends of its descents, H15 moves from O4 to O7 and H17 moves from O7 to As5.", "unstable_mode_per_cm": "1009i", "that_mode_mostly_changes": ["O7–H17", "As5–H17"], "free_energy_at_25_C_kJ_per_mol": {"ωB97M-V": 69.6, "PBE0-D3(BJ)": 56.0, "r²SCAN-D4": 49.4, "LC-ωPBE-D3(BJ)": 53.9, "ωB97M-V in C-PCM": 80.6}, "energy_without_thermal_terms_by_ωB97M-V_kJ_per_mol": 15.7, "centre": "In2", "centre's_charge": 1.44, "centre's_neighbours": [{"atoms": "In2–As5", "group": "AsH₃, which leaves", "length_ang": 2.587, "bond_order": 0.77, "charge": 0.09}, {"atoms": "In2–O1", "group": "OH", "length_ang": 2.087, "bond_order": 0.52, "charge": -0.95, "hydrogen_bonds_accepted": 1, "angle_from_the_leaving_atom": 112}, {"atoms": "In2–O3", "group": "OH", "length_ang": 2.064, "bond_order": 0.59, "charge": -1.0, "hydrogen_bonds_accepted": 0, "angle_from_the_leaving_atom": 128}, {"atoms": "In2–F6", "group": "F", "length_ang": 2.107, "bond_order": 0.37, "charge": -0.7, "hydrogen_bonds_accepted": 1, "angle_from_the_leaving_atom": 103}], "other_changing_bonds": [{"atoms": "As5–H17", "length_ang": 1.688, "bond_order": 0.63}, {"atoms": "O7–H17", "length_ang": 1.353, "bond_order": 0.3}]}, {"point": "intermediate 2", "what": "an intermediate with the bond whole, and a new group other than water on the metal", "molecules": "AsInH₉O₄F + H₂O", "free_energy_at_25_C_kJ_per_mol": {"ωB97M-V": 17.5, "PBE0-D3(BJ)": 32.7, "r²SCAN-D4": 12.3, "LC-ωPBE-D3(BJ)": 11.1, "ωB97M-V in C-PCM": 19.7}, "energy_without_thermal_terms_by_ωB97M-V_kJ_per_mol": -35.1, "centre": "In2", "centre's_charge": 1.48, "centre's_neighbours": [{"atoms": "In2–As5", "group": "AsH₃, which leaves", "length_ang": 2.802, "bond_order": 0.45, "charge": 0.28}, {"atoms": "In2–O1", "group": "OH", "length_ang": 2.112, "bond_order": 0.48, "charge": -0.95, "hydrogen_bonds_accepted": 1, "angle_from_the_leaving_atom": 93}, {"atoms": "In2–O3", "group": "OH₂", "length_ang": 2.352, "bond_order": 0.23, "charge": -0.75, "hydrogen_bonds_accepted": 0, "angle_from_the_leaving_atom": 91}, {"atoms": "In2–O4", "group": "OH₂", "length_ang": 2.35, "bond_order": 0.22, "charge": -0.72, "hydrogen_bonds_accepted": 0, "angle_from_the_leaving_atom": 172}, {"atoms": "In2–F6", "group": "F", "length_ang": 2.102, "bond_order": 0.4, "charge": -0.74, "hydrogen_bonds_accepted": 0, "angle_from_the_leaving_atom": 95}, {"atoms": "In2–O8", "group": "OH", "length_ang": 2.09, "bond_order": 0.53, "charge": -1.02, "hydrogen_bonds_accepted": 0, "angle_from_the_leaving_atom": 96}]}, {"point": "saddle 3", "what": "Between the two ends of its descents, In2–As5 breaks.", "unstable_mode_per_cm": "40i", "that_mode_mostly_changes": ["In2–As5"], "free_energy_at_25_C_kJ_per_mol": {"ωB97M-V": 22.8, "PBE0-D3(BJ)": 40.4, "r²SCAN-D4": 21.5, "LC-ωPBE-D3(BJ)": 21.9, "ωB97M-V in C-PCM": 17.6}, "energy_without_thermal_terms_by_ωB97M-V_kJ_per_mol": -28.3, "centre": "In2", "centre's_charge": 1.59, "centre's_neighbours": [{"atoms": "In2–As5", "group": "AsH₃, which leaves", "length_ang": 3.649, "bond_order": 0.11, "charge": 0.15}, {"atoms": "In2–O1", "group": "OH", "length_ang": 2.066, "bond_order": 0.54, "charge": -0.94, "hydrogen_bonds_accepted": 1, "angle_from_the_leaving_atom": 72}, {"atoms": "In2–O3", "group": "OH₂", "length_ang": 2.324, "bond_order": 0.24, "charge": -0.72, "hydrogen_bonds_accepted": 0, "angle_from_the_leaving_atom": 86}, {"atoms": "In2–O4", "group": "OH₂", "length_ang": 2.307, "bond_order": 0.26, "charge": -0.74, "hydrogen_bonds_accepted": 0, "angle_from_the_leaving_atom": 91}, {"atoms": "In2–F6", "group": "F", "length_ang": 2.053, "bond_order": 0.45, "charge": -0.72, "hydrogen_bonds_accepted": 0, "angle_from_the_leaving_atom": 175}, {"atoms": "In2–O8", "group": "OH", "length_ang": 2.047, "bond_order": 0.59, "charge": -0.99, "hydrogen_bonds_accepted": 0, "angle_from_the_leaving_atom": 72}]}, {"point": "the products' complex", "molecules": "InH₈O₅F + AsH₃", "free_energy_at_25_C_kJ_per_mol": {"ωB97M-V": 14.0, "PBE0-D3(BJ)": 38.7, "r²SCAN-D4": 14.8, "LC-ωPBE-D3(BJ)": 15.6, "ωB97M-V in C-PCM": 15.9}, "energy_without_thermal_terms_by_ωB97M-V_kJ_per_mol": -27.2, "centre": "In2", "centre's_charge": 1.58, "centre's_neighbours": [{"atoms": "In2–As5", "group": "AsH₃, which leaves", "length_ang": 4.512, "bond_order": 0, "charge": 0.13}, {"atoms": "In2–O1", "group": "OH", "length_ang": 2.073, "bond_order": 0.55, "charge": -1.01, "hydrogen_bonds_accepted": 0}, {"atoms": "In2–O3", "group": "OH₂", "length_ang": 2.322, "bond_order": 0.24, "charge": -0.72, "hydrogen_bonds_accepted": 0}, {"atoms": "In2–O4", "group": "OH₂", "length_ang": 2.338, "bond_order": 0.23, "charge": -0.72, "hydrogen_bonds_accepted": 0}, {"atoms": "In2–F6", "group": "F", "length_ang": 2.095, "bond_order": 0.41, "charge": -0.74, "hydrogen_bonds_accepted": 0}, {"atoms": "In2–O7", "group": "OH₂", "length_ang": 2.367, "bond_order": 0.21, "charge": -0.73, "hydrogen_bonds_accepted": 0}, {"atoms": "In2–O8", "group": "OH", "length_ang": 2.072, "bond_order": 0.55, "charge": -1.01, "hydrogen_bonds_accepted": 0}]}], "barrier": {"at_25_C_kJ_per_mol": {"ωB97M-V": 102.6, "PBE0-D3(BJ)": 93.9, "r²SCAN-D4": 91.1, "LC-ωPBE-D3(BJ)": 84.1, "ωB97M-V in C-PCM": 119.4}, "range_over_the_methods_kJ_per_mol": 35.3, "that_range_as_percent_of_ωB97M-V's_barrier": 34, "by_ωB97M-V_it_runs": "from intermediate 1 to saddle 2", "its_parts_by_ωB97M-V_kJ_per_mol": {"energy_in_a_vacuum": 164.4, "the_continuum": -50.4, "zero_point_energy": -14.6, "thermal_enthalpy": -1.9, "minus_T_times_entropy": 5.2}, "the_same_rise_by_the_structures'_B3LYP-D4_kJ_per_mol": 99.9}, "rates": [{"celsius": 25, "barrier_by_ωB97M-V_kJ_per_mol": 102.6, "log10_of_the_rate_per_second_with_1_mol_per_L_of_etchant": {"ωB97M-V": -5.2, "PBE0-D3(BJ)": -3.7, "r²SCAN-D4": -3.2, "LC-ωPBE-D3(BJ)": -1.9, "ωB97M-V in C-PCM": -8.1}}, {"celsius": 80, "barrier_by_ωB97M-V_kJ_per_mol": 103.5, "log10_of_the_rate_per_second_with_1_mol_per_L_of_etchant": {"ωB97M-V": -2.4, "PBE0-D3(BJ)": -1.2, "r²SCAN-D4": -0.7, "LC-ωPBE-D3(BJ)": 0.3, "ωB97M-V in C-PCM": -4.9}}], "another_path": {"mechanism": "binding first: the metal takes a new group, beside its waters or in place of one, and the bond breaks afterwards", "points": ["the reactants' complex", {"point": "held point 1", "what": "No clearly lower saddle was found for this part, in which In2–F6 forms. So B3LYP-D4 held that bond at a series of lengths, and relaxed each structure from its neighbour, starting from an arrangement that the learned potential had searched for. This is that scan's highest point.", "scan's_lengths_ang": [2.42, 2.45, 2.61, 2.77, 2.93, 3.09, 3.25, 3.41], "scan's_B3LYP-D4_energies_above_a_minimum_with_the_bond_whole_kJ_per_mol": [0.0, 0.1, 0.8, 2.1, 3.5, 4.9, 6.0, -9.8], "free_energy_at_25_C_kJ_per_mol": {"ωB97M-V": 19.0, "PBE0-D3(BJ)": 16.0, "r²SCAN-D4": 11.5, "LC-ωPBE-D3(BJ)": 20.1, "ωB97M-V in C-PCM": 12.7}, "energy_without_thermal_terms_by_ωB97M-V_kJ_per_mol": -32.6, "centre": "In2", "centre's_charge": 1.3, "centre's_neighbours": [{"atoms": "In2–As5", "group": "AsH₂, which leaves", "length_ang": 2.587, "bond_order": 0.95, "charge": -0.15}, {"atoms": "In2–O1", "group": "OH", "length_ang": 2.092, "bond_order": 0.51, "charge": -0.94, "hydrogen_bonds_accepted": 1, "angle_from_the_leaving_atom": 126}, {"atoms": "In2–O3", "group": "OH", "length_ang": 2.076, "bond_order": 0.56, "charge": -1.01, "hydrogen_bonds_accepted": 0, "angle_from_the_leaving_atom": 132}, {"atoms": "In2–O4", "group": "OH₂", "length_ang": 2.345, "bond_order": 0.23, "charge": -0.72, "hydrogen_bonds_accepted": 0, "angle_from_the_leaving_atom": 104}, {"atoms": "In2–F6", "group": "FH", "length_ang": 3.248, "bond_order": 0.06, "charge": -0.57, "hydrogen_bonds_accepted": 0, "angle_from_the_leaving_atom": 80}], "other_imaginary_modes_counted_as_real_per_cm": ["10i"]}, {"point": "intermediate 3", "what": "an intermediate with the bond whole, and a new group other than water on the metal", "molecules": "AsInH₇O₃F + 2 H₂O", "free_energy_at_25_C_kJ_per_mol": {"ωB97M-V": 7.8, "PBE0-D3(BJ)": 6.0, "r²SCAN-D4": -5.5, "LC-ωPBE-D3(BJ)": 9.1, "ωB97M-V in C-PCM": -1.1}, "energy_without_thermal_terms_by_ωB97M-V_kJ_per_mol": -41.8, "centre": "In2", "centre's_charge": 1.29, "centre's_neighbours": [{"atoms": "In2–As5", "group": "AsH₂, which leaves", "length_ang": 2.592, "bond_order": 0.93, "charge": -0.17}, {"atoms": "In2–O1", "group": "OH", "length_ang": 2.102, "bond_order": 0.49, "charge": -0.94, "hydrogen_bonds_accepted": 1, "angle_from_the_leaving_atom": 127}, {"atoms": "In2–O3", "group": "OH", "length_ang": 2.082, "bond_order": 0.55, "charge": -1.02, "hydrogen_bonds_accepted": 0, "angle_from_the_leaving_atom": 135}, {"atoms": "In2–O4", "group": "OH₂", "length_ang": 2.451, "bond_order": 0.19, "charge": -0.73, "hydrogen_bonds_accepted": 0, "angle_from_the_leaving_atom": 94}, {"atoms": "In2–F6", "group": "FH", "length_ang": 2.418, "bond_order": 0.19, "charge": -0.57, "hydrogen_bonds_accepted": 0, "angle_from_the_leaving_atom": 92}]}, {"point": "saddle 4", "what": "Between the two ends of its descents, H15 moves from F6 to O7, H16 moves from O7 to O8 and H18 moves from O8 to As5.", "unstable_mode_per_cm": "1078i", "that_mode_mostly_changes": ["O8–H18", "As5–H18"], "free_energy_at_25_C_kJ_per_mol": {"ωB97M-V": 70.2, "PBE0-D3(BJ)": 64.9, "r²SCAN-D4": 52.6, "LC-ωPBE-D3(BJ)": 57.6, "ωB97M-V in C-PCM": 79.1}, "energy_without_thermal_terms_by_ωB97M-V_kJ_per_mol": 24.7, "centre": "In2", "centre's_charge": 1.41, "centre's_neighbours": [{"atoms": "In2–As5", "group": "AsH₃, which leaves", "length_ang": 2.608, "bond_order": 0.72, "charge": 0.03}, {"atoms": "In2–O1", "group": "OH", "length_ang": 2.084, "bond_order": 0.55, "charge": -1.02, "hydrogen_bonds_accepted": 0, "angle_from_the_leaving_atom": 122}, {"atoms": "In2–O3", "group": "OH", "length_ang": 2.084, "bond_order": 0.55, "charge": -1.02, "hydrogen_bonds_accepted": 0, "angle_from_the_leaving_atom": 123}, {"atoms": "In2–O4", "group": "OH₂", "length_ang": 2.479, "bond_order": 0.18, "charge": -0.73, "hydrogen_bonds_accepted": 0, "angle_from_the_leaving_atom": 89}, {"atoms": "In2–F6", "group": "F", "length_ang": 2.157, "bond_order": 0.33, "charge": -0.69, "hydrogen_bonds_accepted": 1, "angle_from_the_leaving_atom": 97}], "other_changing_bonds": [{"atoms": "As5–H18", "length_ang": 1.718, "bond_order": 0.6}, {"atoms": "O8–H18", "length_ang": 1.313, "bond_order": 0.33}]}, "intermediate 2", "saddle 3", "the products' complex"], "barrier_at_25_C_kJ_per_mol": {"ωB97M-V": 103.2, "PBE0-D3(BJ)": 102.8, "r²SCAN-D4": 94.3, "LC-ωPBE-D3(BJ)": 87.8, "ωB97M-V in C-PCM": 117.9}}, "net_reaction": {"about": "That bond's reaction with the neutral reagent, between separate molecules in the continuum with no explicit water, each at 1 mol/L but for water, which is pure. Against eight measured equilibria, ωB97M-V's net reactions are 28 kJ/mol (109%) too favourable for the four in which HF replaces a borate's OH, and 6 (47%) off on average for the rest. Against the NBS tables (Wagman et al., J. Phys. Chem. Ref. Data 11, Suppl. 2, 1982), ωB97M-V in SMD hydrates a lone HF 14 kJ/mol (43%) too weakly, and a water 4 kJ/mol (16%) too strongly, which by itself makes the side with HF too high.", "smiles": "F + [OH][In]([OH])(<-[OH2])[AsH2] >> [AsH3] + [OH][In]([OH])(<-[OH2])[F]", "free_energy_at_25_C_kJ_per_mol": {"ωB97M-V": -2.2, "PBE0-D3(BJ)": 9.6, "r²SCAN-D4": -1.9, "LC-ωPBE-D3(BJ)": -8.7, "CCSD(T)": 0.4, "ωB97M-V in C-PCM": 1.5}, "energy_without_thermal_terms_by_ωB97M-V_kJ_per_mol": 9.4}, "other_saddles_or_held_points": {"about": "These are the structures' own B3LYP-D4 energies, with no thermal terms, above the reactants' complex. None is on the paths above.", "list": [{"between": ["intermediate 2", "an intermediate with the bond whole, and no new group other than water on the metal"], "is_a_saddle": true, "energy_kJ_per_mol": 90.6, "changing_bonds_ang": ["In–F 2.92"]}, {"between": ["the reactants' complex", "an intermediate with the bond whole, and no new group other than water on the metal"], "is_a_saddle": true, "energy_kJ_per_mol": 100.8, "changing_bonds_ang": ["As–H 1.67", "O–H 1.02", "O–H 1.38"]}]}, "starts_in_the_search": 9465, "series": ["In(OH)₂(H₂O) bound to an element of group V, in which what changes is the group that leaves", "M(OH)₂(H₂O)–AsH₂, in which what changes is the element M", "In(OH)₂(H₂O)–AsH₂ with each etchant"], "structures_ang": {"the separate cluster": ["O -0.539 2.284 -0.703", "In -0.107 0.570 0.389", "O -0.529 -0.839 -1.438", "O -1.982 0.349 1.265", "As 2.180 -0.184 1.342", "H 0.273 2.638 -1.095", "H -0.407 -1.780 -1.226", "H -1.444 -0.767 -1.762", "H -1.946 -0.334 1.951", "H 2.767 -0.292 -0.064", "H 1.734 -1.646 1.341"], "the reactants' complex": ["O -1.042 -0.116 -1.083", "In 0.850 -0.420 0.108", "O 1.034 1.475 0.924", "O -0.697 -0.832 1.846", "As 2.057 -2.700 0.000", "F -2.748 0.188 0.706", "O 1.876 0.516 -1.884", "O -1.480 2.542 1.202", "H -1.247 -0.879 -1.648", "H 1.650 2.008 0.398", "H -0.461 -0.340 2.649", "H -1.575 -0.448 1.536", "H 0.716 -3.430 -0.059", "H 2.156 -2.615 -1.522", "H -1.830 -0.005 -0.437", "H 1.372 1.251 -2.273", "H 1.948 -0.145 -2.593", "H -0.553 2.210 1.096", "H -2.028 1.742 1.035"], "saddle 1": ["O -0.666 0.706 -1.057", "In 0.900 -0.518 -0.050", "O 1.954 1.237 0.456", "O 0.074 -0.512 2.059", "As 1.836 -2.599 -1.255", "F -1.203 -1.978 0.555", "O 0.021 3.024 0.132", "O -2.974 -0.509 -0.537", "H -1.597 0.365 -0.924", "H 2.724 1.334 -0.125", "H -0.333 0.335 2.308", "H -0.666 -1.125 1.759", "H 3.275 -2.112 -1.087", "H 1.873 -3.374 0.060", "H -0.615 1.632 -0.697", "H 0.853 2.483 0.274", "H 0.277 3.750 -0.456", "H -2.374 -1.189 -0.105", "H -3.359 -0.949 -1.310"], "intermediate 1": ["O -1.484 1.131 -0.740", "In -0.969 -0.855 -1.069", "O -0.318 -1.275 1.034", "O 1.324 0.554 1.885", "As -2.190 -2.835 -2.192", "F 0.969 -0.462 -1.755", "O -0.458 2.524 1.265", "O 2.982 0.398 -0.303", "H -0.868 2.030 0.494", "H 0.350 -0.597 1.399", "H 1.994 0.572 1.159", "H 0.088 -2.151 1.138", "H -3.475 -2.517 -1.429", "H -1.699 -3.786 -1.101", "H 0.750 1.343 1.715", "H -0.079 3.329 0.882", "H -2.443 1.246 -0.820", "H 3.278 1.248 -0.661", "H 2.247 0.104 -0.901"], "saddle 2": ["O -1.238 -1.719 1.224", "In -1.648 0.222 0.576", "O -3.401 0.794 1.505", "O 2.126 0.399 0.659", "As -0.960 0.597 -1.889", "F -0.191 1.317 1.633", "O 2.054 0.868 -1.905", "O 1.337 -2.224 0.782", "H -1.507 -1.829 2.150", "H -3.738 1.603 1.092", "H 1.929 -0.570 0.720", "H 1.319 0.820 1.045", "H -1.540 -0.532 -2.695", "H -1.759 1.760 -2.407", "H 2.143 0.725 -0.899", "H 0.367 -2.079 0.997", "H 0.711 0.784 -2.044", "H 2.304 1.792 -2.075", "H 1.692 -2.727 1.529"], "intermediate 2": ["O 1.422 1.019 -0.312", "In 0.420 -0.775 0.176", "O -1.211 -0.037 -1.348", "O 1.452 -1.562 -1.783", "As -0.975 0.422 2.291", "F 1.971 -1.530 1.378", "O -0.489 2.548 -1.252", "O -0.714 -2.530 0.125", "H 1.859 1.355 0.486", "H 1.479 -2.532 -1.825", "H -0.323 1.568 3.021", "H 2.376 -1.274 -1.872", "H -2.305 1.059 1.979", "H -1.382 -0.419 3.474", "H -1.130 0.952 -1.417", "H -0.208 2.946 -2.089", "H 0.326 2.082 -0.884", "H -2.109 -0.213 -1.026", "H -0.460 -3.081 0.880"], "saddle 3": ["O 0.755 1.448 0.217", "In 0.251 -0.436 0.900", "O -1.082 0.535 2.538", "O 1.474 -1.399 -0.803", "As -2.323 0.635 -1.455", "F 1.695 -0.889 2.288", "O 2.744 0.860 -1.466", "O -1.184 -1.895 0.826", "H 0.004 1.761 -0.315", "H 2.017 -2.151 -0.517", "H -3.625 0.383 -0.706", "H 2.106 -0.699 -1.131", "H -2.983 1.532 -2.497", "H -2.458 -0.620 -2.307", "H -0.632 1.238 3.037", "H 2.055 1.225 -0.838", "H 3.597 1.024 -1.037", "H -1.402 -0.092 3.208", "H -1.010 -2.462 0.059"], "the products' complex": ["O 1.005 -2.165 -1.581", "In -0.160 -0.686 -0.712", "O 1.359 -0.423 1.024", "O -1.851 -1.150 -2.259", "As 0.955 2.866 1.837", "F 0.620 0.925 -1.801", "O -1.034 -2.551 0.456", "O -1.596 0.359 0.354", "H 1.586 -1.755 -2.239", "H 1.351 0.509 1.340", "H -0.450 3.403 1.602", "H -1.513 -1.394 -3.136", "H 1.128 3.583 3.168", "H 1.629 3.962 1.026", "H -1.245 -2.348 1.382", "H -0.423 -3.305 0.490", "H -2.448 -0.398 -2.412", "H 2.274 -0.594 0.745", "H -1.189 1.160 0.715"], "held point 1": ["O -1.058 1.068 0.890", "In -0.862 -0.232 -0.738", "O 0.207 -1.709 0.255", "O -2.973 -1.137 -0.262", "As -1.016 0.403 -3.241", "F 2.056 1.124 -1.175", "O 2.923 0.572 1.035", "O 0.863 0.911 2.665", "H -1.249 1.970 0.592", "H 0.555 -2.344 -0.389", "H -3.029 -1.509 0.635", "H -3.212 -1.867 -0.858", "H -2.080 -0.666 -3.483", "H 0.120 -0.554 -3.600", "H 2.416 0.883 -0.265", "H 3.157 -0.369 1.077", "H 2.175 0.694 1.694", "H 0.899 1.741 3.164", "H 0.106 1.022 2.005"], "intermediate 3": ["O -0.943 1.090 0.850", "In -0.622 -0.156 -0.812", "O 0.234 -1.764 0.196", "O -2.857 -1.022 -0.304", "As -1.164 0.361 -3.293", "F 1.591 0.798 -1.012", "O 2.828 0.713 0.992", "O 0.882 0.846 2.690", "H -1.046 2.012 0.569", "H 0.417 -2.480 -0.430", "H -2.934 -1.315 0.619", "H -3.065 -1.810 -0.834", "H -2.019 -0.898 -3.428", "H 0.093 -0.359 -3.778", "H 2.188 0.744 -0.085", "H 3.264 -0.150 1.081", "H 2.125 0.760 1.729", "H 0.889 1.644 3.240", "H 0.140 0.984 2.010"], "saddle 4": ["O -1.583 1.873 -1.625", "In 0.097 0.754 -1.108", "O 1.871 1.511 -1.896", "O -0.008 -0.266 -3.366", "As -0.096 -1.629 -0.065", "F 0.284 1.843 0.744", "O 0.207 0.916 3.151", "O -0.160 -1.657 2.957", "H -1.940 1.539 -2.461", "H 2.272 2.107 -1.246", "H -0.061 0.401 -4.070", "H -0.810 -0.803 -3.473", "H 1.015 -2.443 -0.676", "H -1.278 -2.286 -0.730", "H 0.217 1.286 2.221", "H -0.013 -0.659 3.096", "H -0.520 1.370 3.604", "H -0.132 -1.753 1.648", "H 0.637 -2.102 3.292"]}, "run_times": ["search by a learned potential (OrbMol-v2) plus a model of solvation, 7 runs (8 to 19 atoms): 65 to 1,716 s each on 16 vCPUs (AMD EPYC, Intel Xeon).", "convergence of saddles, with the descents to their ends, by B3LYP-D4 in C-PCM water, in PySCF, 13 runs (19 atoms): 273 to 1,174 s each on 8 vCPUs (AMD EPYC, Intel Xeon).", "relaxation of the lowest candidates by B3LYP-D4 in C-PCM water, in PySCF, 9 runs (19 atoms): 113 to 499 s each on 8 vCPUs (AMD EPYC, Intel Xeon).", "vibrations by B3LYP-D4 in C-PCM water, in PySCF, 18 runs (19 atoms): 260 to 580 s each on 16 vCPUs (AMD EPYC, Intel Xeon).", "def2-TZVPD single points in PySCF, in four functionals in SMD water, and in ωB97M-V also in C-PCM and a vacuum, 29 runs (2 to 19 atoms): 11 to 640 s each on 4 vCPUs (AMD EPYC, Intel Xeon).", "relaxed scan of a bond by B3LYP-D4 in C-PCM water, in PySCF (19 atoms): 466 s on 8 vCPUs (AMD EPYC).", "relaxation of the lowest candidates by B3LYP-D4 in C-PCM water, in PySCF, 6 runs (2 to 11 atoms): 12 to 184 s each on 4 vCPUs (AMD EPYC, Intel Xeon).", "vibrations by B3LYP-D4 in C-PCM water, in PySCF, 5 runs (2 to 11 atoms): 7 to 252 s each on 4 vCPUs (AMD EPYC).", "search by a learned potential (OrbMol-v2) plus a model of solvation, 3 runs (2 to 9 atoms): 11 to 129 s each on 4 vCPUs (AMD EPYC)."]}